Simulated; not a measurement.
{"formula": "TcPoF6", "space_group": "C2/m", "property": "relaxed structure and formation energy", "method": {"name": "r²SCAN+rVV10", "program": "our DFT code", "known_error": "On layered crystals in our tests, it missed measured formation enthalpies by 0.08 eV per atom and volumes by 1.9% on average; but in 131 F-rich crystals, r²SCAN+rVV10, mostly without a U, made every volume smaller than the measured one, by 6% on average."}, "notes": ["The values with spin–orbit coupling rest on a further run, with no atom moved and the spins started along c. All the others leave it out. In our tests on six compounds, our DFT code and VASP differed by 0.01 eV per atom on average in the coupling's effect on the formation energy.", "The hull is built from a list of measured and predicted phases of these elements, in the same method. Most of those were relaxed by a learned potential and then loosely by DFT, which in a few left the potential's cell as it was.", "In our tests the cohesive energies of 22 transition metals missed by 0.4 eV per atom on average, and a compound carries its elements' errors in proportion.", "Without spin–orbit coupling, which lowers free atoms of Tl, Pb, Bi and Po, the cohesive energy is too high.", "The density takes Tc's mass number as 98.", "The density takes Po's mass number as 209.", "A label such as F1 counts that element's sites, in the structure's order.", "Our list of phases has no other structure of this formula, so none was compared.", "Nearly all the compounds of Po from which the hull is built are copies of like elements' compounds, so a missing competing phase is likelier than usual.", "Its gap is called direct or indirect in the zone of the magnetic cell, which is twice as large as the crystal's primitive cell and folds its bands.", "Without a U, the gap in r²SCAN+rVV10 of a compound with moments on an open d shell can be several times too narrow.", "r²SCAN+rVV10 can choose the wrong magnetic order, or give one to a crystal that really has none."], "caution": "Some of these results are doubtful; see the notes after them.", "values": {"formation_energy_eV_per_atom": -2.115, "energy_above_hull_meV_per_atom": 130, "cohesive_energy_eV_per_atom": 3.92, "band_gap_eV": 1.03, "gap_is_direct": false, "least_direct_gap_eV": 1.1, "density_g_per_cm3": 5.63, "volume_Å3_per_atom": 15.52, "magnetic_order": "antiferromagnetic", "kind_of_order_is_decided_in_this_method": true, "net_moment_μB_per_formula_unit": 0.0, "formation_energy_with_spin_orbit_eV_per_atom": -2.178, "band_gap_with_spin_orbit_eV": 1.83, "dimensions_of_bonding": 2, "is_polar": false, "nearest_neighbours_Å": {"Tc–F": 1.9, "Po–F": 2.27}, "neighbours": {"Tc": "6 F (2 at 1.90 and 4 at 1.97 Å) [TcF₆ octahedron, angles 86 to 94°]", "Po": "4 F at 2.27 Å [PoF₄ square, angles 78 to 102°]", "F1": "1 Tc at 1.90 Å", "F2": "1 Tc at 1.97 Å and 1 Po at 2.27 Å (Tc–F–Po 126°)"}, "shortest_distances_of_other_pairs_Å": {"Tc–Po": 3.78}, "lowest_mixture_of_other_formulas": [{"formula": "TcF4", "space_group": "Fdd2", "share_of_atoms": 0.521, "formation_energy_eV_per_atom": -2.39, "structure_is_from": "our own calculations"}, {"formula": "PoF4", "space_group": "P2_1/c", "share_of_atoms": 0.417, "formation_energy_eV_per_atom": -2.394, "structure_is_by_analogy": true}, {"formula": "TcPo2", "space_group": "P-1", "share_of_atoms": 0.062, "formation_energy_eV_per_atom": -0.033, "structure_is_by_analogy": true}], "energy_above_that_mixture_meV_per_atom": 130}, "structure": {"cell": {"a": 9.335, "b": 5.697, "c": 4.959, "beta": 109.62}, "sites": [["Tc", "2a", 0, 0, 0], ["Po", "2d", 0, 0.5, 0.5], ["F", "4i", 0.1398, 0, 0.797], ["F", "8j", 0.1067, 0.2492, 0.2659]], "relaxed_in": "r²SCAN+rVV10", "before_relaxation": {"source": "a guess, made by putting other elements into another crystal's structure, with its cell estimated from like compounds, by learned potentials and a fit to DFT's volumes", "space_group": "C2/m", "cell": {"a": 9.485, "b": 5.712, "c": 5.384, "beta": 114.99}, "sites": [["Tc", "2a", 0, 0, 0], ["Po", "2d", 0, 0.5, 0.5], ["F", "4i", 0.1682, 0, 0.9136], ["F", "8j", 0.092, 0.2499, 0.2862]]}}, "notes_on_the_results": {"notes": ["DFT reaches this structure both by itself and after a learned potential has taken the relaxation's first steps. No distortion of lower symmetry was looked for, except any that an order of spins or orbitals brings, so the crystal may be unstable against one.", "The crystal's relaxation moved far from the starting structure.", "Through its 6 F, Tc shares corners with 4 Po. Through its 4 F, Po shares corners with 4 Tc.", "The strongest bonds, judged by their lengths, form layers, and the shortest contact between those is F–F at 2.87 Å.", "The formation energy is relative to hcp Tc, simple cubic Po and F₂ molecules.", "Technetium and polonium have no stable isotopes, so this crystal is radioactive."]}, "run_times": {"relaxation_and_ground_state": ["The learned potential PET-MAD, first guess at the structure, which DFT may not use (8 atoms): 11 s on 4 vCPUs (AMD EPYC).", "Our DFT code, r²SCAN+rVV10 single point, 10 runs (8 atoms): from 11 s (105 k-points, light settings) to 34 s (162 k-points, spin-polarised, light settings) on 4 vCPUs (Intel Xeon), summing to 4.0 min.", "Our DFT code, r²SCAN+rVV10 single point, 10 runs (spin-polarised): from 5 s (8 atoms, 6×6×6 k-mesh, light settings) to 32 s (16 atoms, 108 k-points, light settings) on 16 vCPUs, summing to 2.5 min.", "Our DFT code, r²SCAN+rVV10 relaxation, 9 runs (spin-polarised): from 10 s (8 atoms, 150 k-points, 2 steps) to 6.2 min (16 atoms, 75 k-points, 29 steps) on 16 vCPUs, summing to 14 min.", "Our DFT code, r²SCAN+rVV10 single point with band energies, 3 runs (16 atoms, spin-polarised): from 9 s (30 k-points, bands at 11 k-points) to 56 s (192 k-points, bands at 25 k-points) on 16 vCPUs, summing to 95 s.", "Our DFT code, r²SCAN+rVV10+SOC single point with band energies, 2 runs (16 atoms, 30 k-points): 44 s (bands at 11 k-points) and 11 min (with a search for the band edges over many further k-points) on 16 vCPUs.", "Together these used 8.1 vCPU-hours."]}}